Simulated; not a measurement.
{"series": "Knocking Mo, kicked with one shared ligand, off a monolayer of MoS₂, along the normal, after a modification (S replaced by 2 O)", "what_changes": "the coverage, and with it the site", "about": "These values are gathered from the members' own records, and the series may have further members that aren't given here. A pair of members is compared in the methods that have both. The methods disagree on it if two put it in opposite orders, each by more than any stated margin, and it's otherwise too close to tell if one is within that margin. Signs are counted likewise. A percentage is null where the mean size is within the margin. Agreement between methods doesn't show that they're right.", "quantities": [{"quantity": "the least kick that takes it off, in eV", "methods_and_checks": ["Molecular dynamics in r²SCAN in VASP, on few k-points, with each threshold found to within 3%. Where surfaces are compared, each has one site, chosen for its few bonds to the host, and beside a foreign atom if any is. It needn't be the easiest site. A group's atoms all get the same velocity, and the threshold for a recoil of just one of them could be quite different. A sample was searched again in other functionals. Three thresholds in r²SCAN were checked against electron-beam damage. A threshold's largest part is the energy to free an atom, which was checked by 24 elements' cohesive energies, without zero-point or spin–orbit terms. In r²SCAN those are a mean of 0.36 eV (6%) off, and the differences between elements 0.51 eV (25%), of which 94% have the right sign. The three thresholds meet the marks that were set beforehand, and those differences miss theirs, of 20%. Neither check has a surface of this sort, so it's unchecked."], "members": [{"member": "8 in the cell, or 5.7 per nm²: MoO from atom 17, with 7 bonds to Mo, O and S", "note": "It probably has to squeeze past another atom.", "r²SCAN": 21.1}, {"member": "12 in the cell, or 8.6 per nm²: MoO from atom 26, with 7 bonds to Mo, O and S", "note": "MoO₂ leaves.", "r²SCAN": 11.7}]}, {"quantity": "the frozen removal energy, in eV", "methods_and_checks": ["In VASP, on few k-points. The energy to take the kicked atoms far away with every atom frozen, theirs and the slab's, as single points on the r²SCAN structure. The slab and the free atoms are each neutral, and each the lowest that a few starting spins led to. The other methods start from r²SCAN's electronic states, and only rVV10 has long-range dispersion. Nothing relaxes, so it's more than a desorption energy. It can't be measured."], "members": [{"member": "8 in the cell, or 5.7 per nm²: MoO from atom 17, with 7 bonds to Mo, O and S", "r²SCAN": 14.46, "r²SCAN+rVV10": 14.92, "PBEsol": 15.69, "RPBE": 12.87, "HSE06": 14.41}, {"member": "12 in the cell, or 8.6 per nm²: MoO from atom 26, with 7 bonds to Mo, O and S", "r²SCAN": 13.06, "r²SCAN+rVV10": 13.48, "PBEsol": 14.05, "RPBE": 11.34, "HSE06": 12.88}], "agreement": {"margin": 0.1, "all methods": {"on_each_member's_sign": {"agree": 2, "disagree": 0}, "on_each_pair's_order": {"agree": 1, "disagree": 0}}, "r²SCAN+rVV10 against r²SCAN": {"on_each_member's_sign": {"agree": 2, "disagree": 0}, "on_each_pair's_order": {"agree": 1, "disagree": 0}, "mean_difference": 0.44, "mean_absolute_difference_as_percent_of_the_mean_size": 3.2, "mean_absolute_difference_in_changes_between_members_as_percent_of_their_mean_size": 2.9}, "PBEsol against r²SCAN": {"on_each_member's_sign": {"agree": 2, "disagree": 0}, "on_each_pair's_order": {"agree": 1, "disagree": 0}, "mean_difference": 1.11, "mean_absolute_difference_as_percent_of_the_mean_size": 8.1, "mean_absolute_difference_in_changes_between_members_as_percent_of_their_mean_size": 17.1}, "RPBE against r²SCAN": {"on_each_member's_sign": {"agree": 2, "disagree": 0}, "on_each_pair's_order": {"agree": 1, "disagree": 0}, "mean_difference": -1.66, "mean_absolute_difference_as_percent_of_the_mean_size": 12.0, "mean_absolute_difference_in_changes_between_members_as_percent_of_their_mean_size": 9.3}, "HSE06 against r²SCAN": {"on_each_member's_sign": {"agree": 2, "disagree": 0}, "on_each_pair's_order": {"agree": 1, "disagree": 0}, "mean_difference": -0.115, "mean_absolute_difference_as_percent_of_the_mean_size": 0.8, "mean_absolute_difference_in_changes_between_members_as_percent_of_their_mean_size": 9.3}}}]}